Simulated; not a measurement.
{"formula": "AgCuHgSnS4", "space_group": "I-4", "property": "effective masses", "method": {"name": "HSE06 with spin–orbit coupling and without phonons, as the bare bands' conductivity masses, averaged over each edge's carriers at 300 K", "program": "dft"}, "notes": ["The remaining notes are on the crystal's structure and ground state.", "r²SCAN puts Cu's and Ag's filled d levels too high, so such a compound's gap is typically 0.6 to 1.1 eV too narrow, and can close."], "caution": "Some of these results are doubtful; see the notes after them.", "values": {"electron_mass_mₑ": 0.12, "electron_mass_in_the_lightest_direction_mₑ": 0.12, "electron_mass_in_the_heaviest_direction_mₑ": 0.13, "electron_density_of_states_mass_mₑ": 0.11, "effective_density_of_conduction_states_at_300_K_per_cm3": 9.6e+17, "hole_mass_mₑ": 0.93, "hole_mass_in_the_lightest_direction_mₑ": 0.92, "hole_mass_in_the_heaviest_direction_mₑ": 0.93, "hole_density_of_states_mass_mₑ": 1.3, "effective_density_of_valence_states_at_300_K_per_cm3": 3.5e+19}, "structure": {"cell": {"a": 5.741, "c": 11.132}, "sites": [["Ag", "2a", 0, 0, 0], ["Cu", "2b", 0, 0, 0.5], ["Hg", "2c", 0, 0.5, 0.25], ["Sn", "2d", 0, 0.5, 0.75], ["S", "8g", 0.2198, 0.2427, 0.6176]], "relaxed_in": "r²SCAN", "starting_structure": "a calculated one from the Open Quantum Materials Database"}, "ground_state": {"method": "r²SCAN", "program": "dft", "energy_above_hull_meV_per_atom": 2, "magnetic_order": "none"}, "notes_on_the_results": {"notes": ["Electrons at 300 K, from the DFT code's levels in HSE06, with spin–orbit coupling. The sums are on a k-mesh of 57,024 points, which is filled where there are carriers. HSE06's levels were found at 47 distinct points, and give a gap of 0.72 eV. The electrons lie in one valley at Γ.", "Over all their valleys, the conductivity mass is 0.13 mₑ in the ab plane and 0.12 along c, with a harmonic mean of 0.12. The density-of-states mass is 0.11 mₑ, and so the complexity factor is 0.9, which is that mass over the conductivity mass's harmonic mean in all three directions, both unrounded, to the power 3/2. Among the calculated states within 0.1 eV of the edge, the next band lies at least 2.39 eV higher at the same wavevector.", "Holes at 300 K, from the DFT code's levels in HSE06, with spin–orbit coupling. The sums are on a k-mesh of 7,776 points, which is filled where there are carriers. HSE06's levels were found at 187 distinct points, and give a gap of 0.72 eV. The holes lie in one valley at Γ.", "Over all their valleys, the conductivity mass is 0.93 mₑ in the ab plane and 0.92 along c, with a harmonic mean of 0.93. The density-of-states mass is 1.26 mₑ, and so the complexity factor is 1.6, which is that mass over the conductivity mass's harmonic mean in all three directions, both unrounded, to the power 3/2. Among the calculated states within 0.1 eV of the edge, the next band lies at least 0.02 eV lower at the same wavevector."], "on_the_method": {"known_error": "We have no test on so narrow a gap, and in our tests on 15 crystals without moments and with gaps over 1 eV, HSE06's electron masses were typically 10% from the measured ones, while holes' are less sure."}}, "run_times": {"this_property": ["HSE06 single point with band energies, 2 runs (8 atoms, 75 k-points, bands at 3 k-points): 34 to 41 s each on 16 vCPUs (AMD EPYC).", "HSE06 single point (8 atoms, 75 k-points): 31 s on 16 vCPUs (Intel Xeon).", "r²SCAN single point with band energies, 2 runs (8 atoms, 32 k-points, bands at 49 k-points): 10 to 11 s each on 4 vCPUs (AMD EPYC).", "HSE06+SOC single point with band energies, 23 runs (8 atoms, 4×4×4 k-mesh): from 3.2 min (bands at 4 k-points) to 14 min (bands at 14 k-points) on 16 vCPUs, summing to 3.0 h.", "Together these used 48 vCPU-hours."]}}